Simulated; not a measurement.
{"step": "CF3CHO* → CF3CO* + H*", "face": "Ir(100)", "about": "Part of a network of reactions for the thermal atomic layer deposition of Ir on itself. The slab was cut from the crystal at rev-vdW-DF2's lattice (a = 3.859 Å), and is 7.7 Å thick, with its lowest 60% of atoms held. In rev-vdW-DF2 its surface energy is 22% above that of the lowest face that was tried, (111). In rev-vdW-DF2's tests of this slab with Cl, CO and an adatom, a finer k-mesh than the energies' moved an energy of adsorption by up to 0.009 eV (0.5%), a wider cell (where the site was the same) by 0.02 eV (0.9%), and more held layers by 0.06 eV (3.3%), where the percentages are of those energies' mean size. This face is as it was cut. A real clean Ir(100) takes on a denser, nearly hexagonal top layer, which many adsorbates undo, and which wasn't calculated.", "method": "Plane-wave PAW DFT in our DFT code. rev-vdW-DF2 made the structures and vibrations, from starts that learned potentials proposed, and r²SCAN+rVV10, optB88-vdW and RPBE are single points on those structures. optB88-vdW is close kin to rev-vdW-DF2, so their agreement shows little, and RPBE has no dispersion, so it binds large fragments too weakly. A star marks what is adsorbed. Each fragment is alone in its cell on a clean face, where a film that grows is crowded and rough. Energies are electronic, with no zero-point energy unless they say so. The slab is Ir80, with its lowest 48 atoms held, in a cell of 1.19 nm² by 25 Å, with a dipole correction. Its k-mesh is 2×2 shifted for structures and 3×3 shifted for energies, which are extrapolated from a Gaussian smearing of 0.2 eV. Each energy had a search for lower electronic states. rev-vdW-DF2's also tested for a magnet, and the other methods have spin only where it found one. Wavenumbers are with the slab held still, so by the reduced mass the stretch of a bond to one of its atoms is too low, by up to about half where that atom is much the lighter. Reactants and products are each at their lowest found, and apart, from runs that aren't among those timed here. Free molecules and solids were relaxed in rev-vdW-DF2 too, in cells and meshes of their own, and each method has one cutoff for them and the slab. Atoms count as bonded within 1.22 times the sum of their covalent radii plus 0.1 Å, and hollows of different stacking aren't told apart.", "search": "The learned potential PET-MAD began 18 scans and 40 guesses with the bonds half made, and refined the lowest, which it also tried at 24 other places. Another learned potential climbed from 32 copies of the lowest tops. DFT tried 2 of the lowest paths, and a lower one may exist. Moves between sites and conformers are taken to be faster than the step. One calculator jumped between all these structures, which is the likely cause of any warning on its trajectory's energy.", "known_errors": ["Against 15 barriers of small molecules on Ru, Rh, Ir and NiAl, derived from measurements (three are those of functionals that match molecular beams, one of them RPBE), the mean absolute error was 0.41 eV (46% of the mean size) in rev-vdW-DF2, 0.50 (55%) in r²SCAN+rVV10, 0.35 (39%) in optB88-vdW and 0.16 (18%) in RPBE. On average rev-vdW-DF2 put the 7 from the gas 0.56 eV (77%) too low, the 5 splittings on the surface 0.29 eV (31%) too low and the 3 recombinations 0.28 eV (22%) too high. In rev-vdW-DF2, 29 differences between them of over 0.2 eV (0.87 on average) were 58% off, and 86% had the right sign. So rev-vdW-DF2 missed our pass mark (0.2 eV and 25%, with differences under 50% off and 85% right in sign). RPBE met it. Trends between faces are barely tested. No measured case had a halogen, a precursor or a large ligand, or was on Mo or a silicide.", "A random 162 steps were searched again on PET-MAD alone, about three times as hard and from another seed. In rev-vdW-DF2 its top was over 0.1 eV lower (about 14% of a typical barrier) in 24, and that much higher in 11. Only 10 of the lower ones were converged saddles that lead to the products, and those were at most 0.5 eV lower.", "As a test of the program alone, VASP made r²SCAN+rVV10 single points on the same structures for 1099 steps of smaller fragments without spin. Its barriers differed from our DFT code's by a mean 0.004 eV (0.6% of their mean size), and by at most 0.03."], "outcome": "In DFT a rough band between a minimum of the reactants and one of the products showed no saddle above both, so the top is the highest minimum on it.", "top_above_the_reactants_eV": {"rev-vdW-DF2": 0.0, "r²SCAN+rVV10": 0.0, "optB88-vdW": 0.01, "RPBE": 0.01, "range": "0.01 eV, of values near zero (0.01 eV without RPBE)"}, "top_above_the_free_molecule_eV": {"rev-vdW-DF2": -1.42, "r²SCAN+rVV10": -1.83, "optB88-vdW": -1.36, "RPBE": -0.3, "range": "1.53 eV, 125% of their mean size (0.47 eV without RPBE)", "signs": "agree"}, "reaction_energy_eV": {"rev-vdW-DF2": -0.87, "r²SCAN+rVV10": -0.93, "optB88-vdW": -0.85, "RPBE": -0.84, "range": "0.09 eV, 10% of their mean size (0.08 eV without RPBE)", "signs": "agree"}, "rates": {"about": "By transition-state theory, at kT/h over the highest in free energy of the top and the two sides, with no tunnelling, diffusion or count of equivalent paths. Where two fragments meet, a constant is per site, and is to be multiplied by both coverages. The adsorbate's atoms vibrate harmonically on a rigid slab, with imaginary modes and those under 50 cm⁻¹ raised to that, which understates the entropy of what is loosely bound.", "°C": [200, 300, 400], "forward": "In every method its free energy only falls, so it's at the theory's ceiling of kT/h, about 1e13 per s.", "backward": {"rev-vdW-DF2_zero_point_change_to_the_top_eV": 0.06, "rev-vdW-DF2_prefactor_over_the_top_at_300_°C_per_s": "1.3e+13", "log10_rate_constant_per_s": {"rev-vdW-DF2": [3.0, 4.8, 6.1], "r²SCAN+rVV10": [2.3, 4.2, 5.6], "optB88-vdW": [3.2, 5.0, 6.2], "RPBE": [3.3, 5.1, 6.3], "range": [1.0, 0.9, 0.7], "range_without_RPBE": [0.9, 0.8, 0.6]}}, "from_the_gas": {"about": "Of an ideal gas that is trapped at every collision, and then either leaves or takes this step, on 15 sites a nm².", "collisions_per_site_and_s_at_10_Pa": [8200.0, 7400.0, 6800.0], "log10_chance_per_collision": {"rev-vdW-DF2": [0.0, 0.0, 0.0], "r²SCAN+rVV10": [0.0, 0.0, 0.0], "optB88-vdW": [0.0, 0.0, 0.0], "RPBE": [-2.2, -2.7, -2.9], "range": [2.2, 2.7, 2.9], "range_without_RPBE": [0.0, 0.0, 0.0]}}}, "in_rev-vdW-DF2": {"apart": {"CF3CHO*": "O to 2 Ir; C to 2 Ir; H to 1 Ir", "H*": "H to 2 Ir", "CF3CO*": "O to 2 Ir; C to 2 Ir"}, "along_the_path": {"before": {"eV_against_the_top_on_the_structures_mesh": 0.0, "parting_C2–H3_Å": 1.27, "bonded": "O to 2 Ir; C to 2 Ir; H to 1 Ir"}, "top": {"eV_against_the_top_on_the_structures_mesh": 0.0, "parting_C2–H3_Å": 1.27, "bonded": "O to 2 Ir; C to 2 Ir; H to 1 Ir"}, "after": {"eV_against_the_top_on_the_structures_mesh": -0.87, "parting_C2–H3_Å": 2.91, "bonded": "O to 2 Ir; C to 2 Ir; H to 2 Ir"}}, "at_the_top": {"bonds_to_the_slab_Å": {"O1–Ir(s)": [2.14, 2.16], "C2–Ir(s)": [2.1, 2.33], "H3–Ir(s)": [1.77]}, "own_bonds_Å": {"O1–C2": 1.42, "C2–H3": 1.27, "C2–C4": 1.55, "C4–F5": 1.35, "C4–F6": 1.35, "C4–F7": 1.35}, "bader_charge_e": -0.67, "bader_charges_e": {"O1": -0.91, "C2": 0.3, "H3": 0.02, "C4": 1.79, "F5": -0.61, "F6": -0.62, "F7": -0.63}, "work_function_eV": {"clean": 5.81, "with_it": 5.93}, "d_band_centre_of_the_bonded_atoms_when_clean_eV": -2.02, "largest_move_of_a_slab_atom_Å": 0.11, "wavenumbers_cm-1": "37 51 69 145 208 239 338 395 458 487 544 600 662 824 887 909 1065 1115 1147 1313 1694", "structure_Å": "O1 0.00 0.00 1.55; C2 0.11 -1.41 1.60; H3 -1.07 -1.85 1.76; C4 0.58 -1.81 3.02; F5 -0.26 -1.34 3.96; F6 1.81 -1.31 3.28; F7 0.63 -3.15 3.15; Ir(s) -1.44 0.58 0.05; Ir(s) 1.41 0.57 0.05; Ir(s) -1.44 -2.23 0.07; Ir(s) 1.33 -2.17 0.06"}}, "notes": ["Another path has a saddle in rev-vdW-DF2, at +0.18 eV from this top.", "No barrier was sought between the gas and its adsorbed state."], "run_times": ["a search for a fragment's poses with the learned potential PET-MAD (87 atoms): 832 s on 16 vCPUs (Intel Xeon).", "a search for a step's saddles with the learned potential PET-MAD (87 atoms): 860 s on 16 vCPUs (AMD EPYC).", "rev-vdW-DF2 search for a saddle and its ends in our DFT code, with the learned potential PET-MAD choosing the steps (87 atoms): 2,177 s on 16 vCPUs (AMD EPYC).", "rev-vdW-DF2 relaxation of a slab in our DFT code (80 atoms): 58 s on 16 vCPUs (Intel Xeon).", "rev-vdW-DF2 single point on a slab in our DFT code, with a search for lower electronic states, 3 runs (80 to 87 atoms): 29 to 1,319 s each on 16 vCPUs (AMD EPYC, Intel Xeon).", "r²SCAN+rVV10 single point on a slab in our DFT code, with a search for lower electronic states, 2 runs (80 to 87 atoms): 193 to 199 s each on 16 vCPUs (AMD EPYC).", "optB88-vdW single point on a slab in our DFT code, with a search for lower electronic states, 2 runs (80 to 87 atoms): 49 to 91 s each on 16 vCPUs (AMD EPYC).", "RPBE single point on a slab in our DFT code, with a search for lower electronic states, 2 runs (80 to 87 atoms): 56 to 60 s each on 16 vCPUs (AMD EPYC).", "searches for saddles and their ends with a learned potential, and not DFT (87 atoms): 20 s on one shared H100.", "rev-vdW-DF2 force constants of an adsorbate by finite differences in our DFT code, 2 runs (87 atoms): 486 to 1,527 s each on 16 vCPUs (AMD EPYC, Intel Xeon)."]}